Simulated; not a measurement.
{"formula": "Ac2MnSbS6", "space_group": "P2_1/c", "property": "relaxed structure and formation energy", "method": {"name": "r²SCAN", "program": "dft", "known_error": "On magnetic metals in our tests, it missed measured formation enthalpies by 0.08 eV per atom and volumes by 2% on average."}, "notes": ["A learned potential took the relaxation's first steps, and DFT finished it. No distortion of lower symmetry was looked for, except any that an order of spins or orbitals brings, so the crystal may be unstable against one.", "The values with spin–orbit coupling rest on a further run, with no atom moved and the spins started along c. All the others leave it out.", "The hull is built from a list of measured and predicted phases of these elements, in the same method. Most of those were relaxed by a learned potential and then loosely by DFT, which in a few left the potential's cell as it was.", "In our tests the cohesive energies of 22 transition metals missed by 0.4 eV per atom on average, and a compound carries its elements' errors in proportion.", "The states at the Fermi level are averaged over about 0.1 eV.", "A label such as S1 counts that element's sites, in the structure's order.", "Our list of phases has no other structure of this formula, so none was compared.", "Actinium has no stable isotope, so this crystal is radioactive.", "Without a U, r²SCAN can turn an insulating sulfide or selenide with moments into a metal, as r²SCAN did GaV₄S₈ in our tests, though most such metals had no gap in HSE06 either.", "r²SCAN can give a metal moments that are too large, or that the real one lacks, and can choose the wrong order."], "structure": {"cell": {"a": 6.715, "b": 7.358, "c": 11.799, "beta": 124.31}, "sites": [["Mn", "2a", 0, 0, 0], ["Ac", "4e", 0.2183, 0.0923, 0.7493], ["Sb", "2d", 0.5, 0, 0.5], ["S", "4e", 0.1295, 0.1947, 0.4499], ["S", "4e", 0.2593, 0.6857, 0.4518], ["S", "4e", 0.3427, 0.0184, 0.2419]], "relaxed_in": "r²SCAN", "before_relaxation": {"source": "a calculated one from the Alexandria database", "space_group": "P2_1/c", "cell": {"a": 6.702, "b": 7.373, "c": 11.787, "beta": 124.26}, "sites": [["Mn", "2a", 0, 0, 0], ["Ac", "4e", 0.2157, 0.0944, 0.7485], ["Sb", "2d", 0.5, 0, 0.5], ["S", "4e", 0.1243, 0.199, 0.4491], ["S", "4e", 0.2552, 0.6802, 0.4521], ["S", "4e", 0.3394, 0.0185, 0.2374]]}}, "values": {"formation_energy_eV_per_atom": -1.572, "energy_above_hull_meV_per_atom": 14, "cohesive_energy_eV_per_atom": 4.63, "band_gap_eV": 0.0, "states_at_fermi_level_per_eV_per_atom": 0.12, "unenhanced_sommerfeld_coefficient_mJ_per_K2_per_mol_of_atoms": 0.29, "density_g_per_cm3": 5.68, "volume_Å3_per_atom": 24.08, "magnetic_order": "ferromagnetic", "kind_of_order_is_decided_in_this_method": true, "net_moment_μB_per_formula_unit": 4.04, "formation_energy_with_spin_orbit_eV_per_atom": -1.565, "band_gap_with_spin_orbit_eV": 0.0, "states_at_fermi_level_with_spin_orbit_per_eV_per_atom": 0.12, "dimensions_of_bonding": 3, "is_polar": false, "nearest_neighbours_Å": {"Mn–S": 2.46, "Sb–S": 2.6, "Ac–S": 3.0}, "neighbours": {"Mn": "6 S (2 at 2.46, 2 at 2.52 and 2 at 2.59 Å) [MnS₆ octahedron, angles 87 to 93°]", "Ac": "8 S at 3.00 to 3.36 Å [1 more S at 3.91 Å]", "Sb": "6 S (2 at 2.60, 2 at 2.63 and 2 at 2.69 Å) [SbS₆ octahedron]", "S1": "1 Mn at 2.59 Å, 1 Sb at 2.63 Å (Mn–S–Sb 145°) and 3 Ac (1 at 3.04, 1 at 3.16 and 1 at 3.32 Å)", "S2": "1 Mn at 2.52 Å, 1 Sb at 2.69 Å (Mn–S–Sb 146°) and 3 Ac (1 at 3.04, 1 at 3.16 and 1 at 3.36 Å)", "S3": "1 Mn at 2.46 Å, 1 Sb at 2.60 Å (Mn–S–Sb 148°) and 2 Ac at 3.00 Å"}, "shortest_distances_of_other_pairs_Å": {"Mn–Ac": 3.87, "Ac–Sb": 3.88}, "lowest_mixture_of_other_formulas": [{"formula": "AcS2", "space_group": "Pnma", "share_of_atoms": 0.3, "formation_energy_eV_per_atom": -2.175, "structure_is_by_analogy": true}, {"formula": "Ac2S3", "space_group": "Pnma", "share_of_atoms": 0.25, "formation_energy_eV_per_atom": -2.536, "structure_is_by_analogy": true}, {"formula": "Sb2S3", "space_group": "Pnma", "share_of_atoms": 0.25, "formation_energy_eV_per_atom": -0.304, "structure_is_from": "the Materials Project"}, {"formula": "MnS", "space_group": "F-43m", "share_of_atoms": 0.2, "formation_energy_eV_per_atom": -1.12, "structure_is_from": "the Materials Project"}], "energy_above_that_mixture_meV_per_atom": 14}, "notes_on_the_results": {"notes": ["Through its 6 S, Mn shares faces with 2 Ac, edges with 4 Ac, and corners with 2 Ac and 6 Sb. Through its 8 S, Ac shares faces with 1 Mn and 1 Sb, edges with 2 Mn, 4 Ac and 2 Sb, and corners with 1 Mn, 6 Ac and 1 Sb. Through its 6 S, Sb shares faces with 2 Ac, edges with 4 Ac, and corners with 6 Mn and 2 Ac.", "The formation energy is relative to antiferromagnetic δ-Mn (lower in r²SCAN than its usual form), fcc Ac, rhombohedral Sb and orthorhombic S₈.", "The MnS in the mixture lies 45 meV per atom below its usual form, which is in space group Fm-3m (COD 9008675).", "It has no gap, as the valence and conduction bands overlap, by at least 0.34 eV.", "With spin–orbit coupling it has no gap, as the valence and conduction bands, of both spins together, overlap by at least 0.29 eV. Without it there is none, as they overlap by at least 0.31 eV. The two overlaps come from different k-points, so a change in them needn't all be the coupling's."]}, "run_times": {"relaxation_and_ground_state": ["The learned potential PET-OMat, first guess at the structure, which DFT may not use (20 atoms): 7 s on 4 vCPUs (AMD EPYC).", "r²SCAN single point (20 atoms, 24 k-points, spin-polarised): 2.1 min on 4 vCPUs (Intel Xeon).", "r²SCAN single point, 16 runs (spin-polarised): from 30 s (20 atoms, 80 k-points, light settings) to 7.1 min (80 atoms, 24 k-points, light settings) on 16 vCPUs, summing to 27 min.", "r²SCAN relaxation, 2 runs (20 atoms, 90 k-points, spin-polarised, 7 steps): 4.0 to 9.4 min each on 16 vCPUs (Intel Xeon).", "r²SCAN single point with band energies, 4 runs (20 atoms, 200 k-points, spin-polarised): from 2.4 min (bands at 55 k-points) to 8.3 min (bands at 162 k-points) on 16 vCPUs (Intel Xeon), summing to 16 min.", "r²SCAN single point with density of states (20 atoms, 54 k-points, 432-point k-mesh for the density of states, spin-polarised): 1.8 min on 16 vCPUs (Intel Xeon).", "r²SCAN+SOC single point with density of states (20 atoms, 54 k-points, 432-point k-mesh for the density of states): 38 min on 16 vCPUs (Intel Xeon).", "r²SCAN+SOC single point with band energies (20 atoms, 54 k-points, bands at 19 k-points): 11 min on 16 vCPUs (Intel Xeon).", "Together these used 29 vCPU-hours."]}}